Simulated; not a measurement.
{"step": "Ta((CH3)3CN)(N(CH3)2)3(NH3)* → Ta((CH3)3CN)(HN(CH3)2)(N(CH3)2)2(NH2)*", "face": "ε-TaN(10-11)", "about": "Part of a network of reactions for the thermal atomic layer deposition of TaN on itself. The slab was cut from the crystal at rev-vdW-DF2's lattice (a = 5.210, c = 2.913 Å), and is 9.2 Å thick, with its lowest 58% of atoms held and N outermost. In rev-vdW-DF2 it had the lowest surface energy of 12 endings with the film's own formula, of 4 low-index faces that aren't polar, each in its smallest cell. In rev-vdW-DF2's tests of this slab with Cl, CO and an adatom, a finer k-mesh than the energies' moved an energy of adsorption by up to 0.02 eV (0.7%), a wider cell (where the site was the same) by 0.006 eV (0.3%), and more held layers by 0.03 eV (1.1%), where the percentages are of those energies' mean size. Vibrations are taken on a rigid slab, so by the reduced mass the stretch of a bond to one of its N, other than H's, can be a quarter or more too low. The film is taken to be this form of the crystal, though it may grow in another, or be amorphous.", "method": "Plane-wave PAW DFT in our DFT code. rev-vdW-DF2 made the structures and vibrations, from starts that learned potentials proposed, and r²SCAN+rVV10, optB88-vdW and RPBE are single points on those structures. optB88-vdW is close kin to rev-vdW-DF2, so their agreement shows little, and RPBE has no dispersion, so it binds large fragments too weakly. A star marks what is adsorbed. Each fragment is alone in its cell on a clean face, where a film that grows is crowded and rough. Energies are electronic, with no zero-point energy unless they say so. The slab is Ta84N84, with its lowest 98 atoms held, in a cell of 1.96 nm² by 27.5 Å, with a dipole correction. Its k-mesh is 2×2 shifted for structures and 2×2 shifted for energies, which are extrapolated from a Gaussian smearing of 0.2 eV. Each energy had a search for lower electronic states. rev-vdW-DF2's also tested for a magnet, and the other methods have spin only where it found one. Wavenumbers are with the slab held still, so by the reduced mass the stretch of a bond to one of its atoms is too low, by up to about half where that atom is much the lighter. Reactants and products are each at their lowest found, and apart, from runs that aren't among those timed here. Atoms count as bonded within 1.22 times the sum of their covalent radii plus 0.1 Å, and hollows of different stacking aren't told apart.", "search": "The learned potential PET-MAD began 18 scans and 40 guesses with the bonds half made, and refined the lowest, which it also tried at 24 other places. Another learned potential climbed from 32 copies of the lowest tops. DFT tried 4 of the lowest paths, and a lower one may exist. Moves between sites and conformers are taken to be faster than the step. One calculator jumped between all these structures, which is the likely cause of any warning on its trajectory's energy.", "known_errors": ["Against 15 barriers of small molecules on Ru, Rh, Ir and NiAl, derived from measurements (three are those of functionals that match molecular beams, one of them RPBE), the mean absolute error was 0.41 eV (46% of the mean size) in rev-vdW-DF2, 0.50 (55%) in r²SCAN+rVV10, 0.35 (39%) in optB88-vdW and 0.16 (18%) in RPBE. On average rev-vdW-DF2 put the 7 from the gas 0.56 eV (77%) too low, the 5 splittings on the surface 0.29 eV (31%) too low and the 3 recombinations 0.28 eV (22%) too high. In rev-vdW-DF2, 29 differences between them of over 0.2 eV (0.87 on average) were 58% off, and 86% had the right sign. So rev-vdW-DF2 missed our pass mark (0.2 eV and 25%, with differences under 50% off and 85% right in sign). RPBE met it. Trends between faces are barely tested. No measured case had a halogen, a precursor or a large ligand, or was on Mo or a silicide.", "In all 26 whole reactions that were checked against tabulated enthalpies (of metal halides, carbonyls and RuO₄), all four methods put the way from the gaseous precursor to the film too far uphill, by a mean 1.6 to 1.9 eV a molecule (47% to 57% of the mean size). Their spread doesn't show this error, and how it's shared among the steps is unknown.", "A random 162 steps were searched again on PET-MAD alone, about three times as hard and from another seed. In rev-vdW-DF2 its top was over 0.1 eV lower (about 14% of a typical barrier) in 24, and that much higher in 11. Only 10 of the lower ones were converged saddles that lead to the products, and those were at most 0.5 eV lower.", "As a test of the program alone, VASP made r²SCAN+rVV10 single points on the same structures for 1099 steps of smaller fragments without spin. Its barriers differed from our DFT code's by a mean 0.004 eV (0.6% of their mean size), and by at most 0.03."], "outcome": "The top is a saddle that was converged on DFT's forces, with a negative curvature along its mode. DFT relaxations from its two sides gave the structures before and after it. Those could stop at 0.05 eV/Å, so either may be a shelf and no true minimum.", "top_above_the_reactants_eV": {"rev-vdW-DF2": 0.99, "r²SCAN+rVV10": 1.04, "optB88-vdW": 1.03, "RPBE": 1.02, "range": "0.05 eV, 5% of their mean size (0.05 eV without RPBE)"}, "reaction_energy_eV": {"rev-vdW-DF2": -0.65, "r²SCAN+rVV10": -0.7, "optB88-vdW": -0.62, "RPBE": -0.56, "range": "0.14 eV, 22% of their mean size (0.08 eV without RPBE)", "signs": "agree"}, "rates": {"about": "By transition-state theory, at kT/h over the highest in free energy of the top and the two sides, with no tunnelling, diffusion or count of equivalent paths. Where two fragments meet, a constant is per site, and is to be multiplied by both coverages. The adsorbate's atoms vibrate harmonically on a rigid slab, with imaginary modes and those under 50 cm⁻¹ raised to that, which understates the entropy of what is loosely bound.", "°C": [200, 300, 400], "forward": {"rev-vdW-DF2_zero_point_change_to_the_top_eV": -0.17, "rev-vdW-DF2_prefactor_over_the_top_at_300_°C_per_s": "4.8e+13", "log10_rate_constant_per_s": {"rev-vdW-DF2": [4.8, 6.4, 7.6], "r²SCAN+rVV10": [4.3, 6.0, 7.2], "optB88-vdW": [4.4, 6.1, 7.3], "RPBE": [4.5, 6.2, 7.4], "range": [0.5, 0.4, 0.4], "range_without_RPBE": [0.5, 0.4, 0.4]}}, "backward": {"rev-vdW-DF2_zero_point_change_to_the_top_eV": -0.22, "rev-vdW-DF2_prefactor_over_the_top_at_300_°C_per_s": "7.5e+13", "log10_rate_constant_per_s": {"rev-vdW-DF2": [-1.4, 1.3, 3.3], "r²SCAN+rVV10": [-2.4, 0.6, 2.6], "optB88-vdW": [-1.5, 1.3, 3.3], "RPBE": [-0.8, 1.9, 3.8], "range": [1.6, 1.3, 1.2], "range_without_RPBE": [1.0, 0.7, 0.7]}}}, "in_rev-vdW-DF2": {"apart": {"Ta((CH3)3CN)(N(CH3)2)3(NH3)*": "Ta to 1 N and 2 Ta; C to 1 Ta; H to 1 Ta; N to 1 Ta (×2)", "Ta((CH3)3CN)(HN(CH3)2)(N(CH3)2)2(NH2)*": "Ta to 1 N and 4 Ta; H to 1 Ta; N to 1 Ta (×3)"}, "along_the_path": {"before": {"eV_against_the_top_on_the_structures_mesh": -0.98, "parting_N43–H44_Å": 1.02, "forming_N29–H44_Å": 2.67, "bonded": "Ta to 1 N and 2 Ta; C to 1 Ta; H to 1 Ta; N to 1 Ta (×2)"}, "top": {"eV_against_the_top_on_the_structures_mesh": 0.0, "parting_N43–H44_Å": 1.28, "forming_N29–H44_Å": 1.33, "bonded": "Ta to 1 N and 2 Ta; C to 1 Ta; H to 1 Ta; N to 1 Ta (×2)"}, "after": {"eV_against_the_top_on_the_structures_mesh": -1.06, "parting_N43–H44_Å": 2.4, "forming_N29–H44_Å": 1.03, "bonded": "Ta to 1 N and 2 Ta; C to 1 Ta; H to 1 Ta; N to 1 Ta (×2)"}}, "at_the_top": {"bonds_to_the_slab_Å": {"Ta1–N(s)": [2.01], "Ta1–Ta(s)": [3.19, 3.37], "C11–Ta(s)": [2.68], "H13–Ta(s)": [2.23], "N20–Ta(s)": [2.32], "N38–Ta(s)": [2.24]}, "own_bonds_Å": {"C2–C6": 1.54, "C6–C7": 1.54, "C6–C11": 1.54, "Ta1–N15": 1.83, "C6–N15": 1.45, "Ta1–N20": 2.44, "C16–N20": 1.49, "N20–C21": 1.49, "Ta1–N29": 2.35, "C25–N29": 1.46, "N29–C30": 1.46, "Ta1–N38": 2.38, "C34–N38": 1.49, "N38–C39": 1.48, "Ta1–N43": 2.28, "N29–H44": 1.33, "N43–H44": 1.28}, "bader_charge_e": -0.21, "bader_charges_e": {"Ta1": 2.42, "C2": 0.03, "C6": 0.4, "C7": 0.02, "C11": -0.08, "N15": -1.17, "C16": 0.27, "N20": -1.15, "C21": 0.27, "C25": 0.33, "N29": -1.12, "C30": 0.34, "C34": 0.27, "N38": -1.17, "C39": 0.3, "N43": -1.23}, "work_function_eV": {"clean": 4.27, "with_it": 3.46}, "d_band_centre_of_the_bonded_atoms_when_clean_eV": 0.83, "largest_move_of_a_slab_atom_Å": 0.19, "wavenumbers_cm-1": "1195i 34 52 56 74 84 92 99 111 118 129 131 138 150 155 174 186 195 199 208 214 221 226 238 244 253 260 268 274 285 288 294 304 318 322 340 361 374 379 391 413 423 448 465 488 516 529 558 570 576 656 791 851 873 879 905 918 966 980 987 997 1029 1037 1056 1061 1065 1080 1087 1090 1116 1125 1127 1127 1167 1177 1181 1186 1205 1218 1280 1338 1362 1368 1376 1382 1393 1400 1401 1405 1408 1416 1418 1425 1428 1431 1436 1439 1442 1443 1447 1449 1455 1460 1464 1467 1472 1512 1596 1638 2723 2864 2870 2877 2895 2898 2900 2902 2912 2917 2931 2938 2945 2948 2958 2960 2974 2984 3007 3011 3028 3033 3035 3038 3043 3060 3074 3357 3462", "structure_Å": "Ta1 0.00 0.00 1.93; C2 3.11 -0.18 4.19; H3 2.22 -0.29 4.82; H4 3.98 -0.56 4.74; H5 3.27 0.89 3.98; C6 2.93 -0.98 2.89; C7 2.85 -2.48 3.24; H8 3.77 -2.78 3.77; H9 1.99 -2.68 3.90; H10 2.77 -3.10 2.33; C11 4.21 -0.78 2.05; H12 4.27 0.27 1.69; H13 4.22 -1.56 1.25; H14 5.11 -0.97 2.66; N15 1.72 -0.56 2.19; C16 1.86 2.63 2.43; H17 1.70 2.45 3.51; H18 2.67 2.00 2.07; H19 2.16 3.69 2.32; N20 0.62 2.35 1.65; C21 -0.40 3.33 2.12; H22 -0.04 4.37 1.97; H23 -1.34 3.22 1.56; H24 -0.63 3.22 3.19; C25 -0.27 1.15 5.05; H26 -0.48 2.08 4.51; H27 0.79 1.19 5.38; H28 -0.90 1.15 5.96; N29 -0.56 -0.02 4.22; C30 -0.49 -1.20 5.06; H31 0.52 -1.39 5.46; H32 -0.81 -2.10 4.52; H33 -1.16 -1.09 5.94; C34 -0.28 -3.31 2.22; H35 -0.21 -3.37 3.32; H36 0.74 -3.27 1.82; H37 -0.77 -4.24 1.88; N38 -1.06 -2.13 1.77; C39 -2.44 -2.31 2.29; H40 -3.13 -1.60 1.82; H41 -2.49 -2.17 3.38; H42 -2.80 -3.33 2.05; N43 -2.09 0.76 2.44; H44 -1.67 0.30 3.57; H45 -2.87 0.29 1.97; H46 -2.32 1.75 2.46; Ta(s) 1.49 -0.06 -0.89; Ta(s) -0.91 -2.19 -0.47; N(s) -0.36 -0.21 -0.04; Ta(s) 4.75 -0.35 -0.54; Ta(s) 1.10 3.29 -0.42"}}, "notes": ["Past the top further bonds part, to give Ta((CH3)3CN)(HN(CH3)2)(N(CH3)2)(NH2)* + N(CH3)2*, so the path doesn't end at the equation's products, and any backward rate follows only from detailed balance."], "doubts": ["Some of these results are doubtful; see the notes after them."], "notes_on_the_results": {"doubts": ["Ta((CH3)3CN)(N(CH3)2)3(NH3)* has a pose 0.11 eV lower in rev-vdW-DF2 that counts as broken, though its Ta–C distance is only 3.02 Å, so its energy depends on where a bond is taken to end."]}, "run_times": ["a search for a fragment's poses with the learned potential PET-MAD (214 atoms): 2,445 s on 16 vCPUs (AMD EPYC).", "a search for a step's saddles with the learned potential PET-MAD (214 atoms): 4,118 s on 16 vCPUs (AMD EPYC).", "rev-vdW-DF2 search for a saddle and its ends in our DFT code, with the learned potential PET-MAD choosing the steps, 2 runs (214 atoms): 12,818 to 16,253 s each on 16 vCPUs (Intel Xeon).", "rev-vdW-DF2 relaxation of a slab in our DFT code (168 atoms): 202 s on 16 vCPUs (Intel Xeon).", "a run of our DFT code that needed more memory, 2 runs (168 to 214 atoms): 312 to 871 s each on 16 vCPUs (AMD EPYC, Intel Xeon).", "rev-vdW-DF2 single point on a slab in our DFT code, with a search for lower electronic states, 2 runs (168 to 214 atoms): 558 to 890 s each on 32 vCPUs (AMD EPYC).", "r²SCAN+rVV10 single point on a slab in our DFT code, with a search for lower electronic states, 2 runs (168 to 214 atoms): 1,000 to 1,061 s each on 16 vCPUs (AMD EPYC, Intel Xeon).", "optB88-vdW single point on a slab in our DFT code, with a search for lower electronic states, 2 runs (168 to 214 atoms): 389 to 496 s each on 16 vCPUs (AMD EPYC, Intel Xeon).", "RPBE single point on a slab in our DFT code, with a search for lower electronic states, 2 runs (168 to 214 atoms): 370 to 431 s each on 16 vCPUs (Intel Xeon).", "rev-vdW-DF2 single point on a slab in our DFT code, with a search for lower electronic states (168 atoms): 192 s on 16 vCPUs (AMD EPYC).", "searches for saddles and their ends with a learned potential, and not DFT (214 atoms): 30 s on one shared H100.", "rev-vdW-DF2 force constants of an adsorbate by finite differences in our DFT code, 8 runs (214 atoms): 2,797 to 12,077 s each on 16 vCPUs (AMD EPYC, Intel Xeon)."]}